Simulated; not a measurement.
{"material": "amorphous SiO₂/largely crystalline HfO₂ with an oxide layer of Sm", "family": "dipole layers between amorphous silica and largely crystalline hafnia", "design": {"dopant": "Sm", "codopant": null, "share": 50}, "added_cations_1e14_per_cm2": {"Sm": 7.26}, "method": "Learned potentials made this structure. NEP89 quenched the two films, and PET-MAD relaxed them, and then, with every mass set to 25 u, melted the middle of the stack at 5000 K, held it at 3200 K for 4.5 ps, cooled it to 1400 K in 9 ps and then to 100 K, and relaxed it. r²SCAN in our DFT code at 500 eV (PAW, Γ point, dipole correction) then relaxed it for up to 12 steps, towards 0.12 eV/Å. Atoms tagged 0 stayed where the potentials put them, and those tagged 2 moved as one body. The undoped stacks' and crystalline oxides' values were calculated beforehand in our DFT code, with the same PAW files. A threshold shift is the vacuum step of a blank, which is the same stack with a layer of HfO₂, less this stack's. The learned potential is poor for open 4f shells, so it melted Y in place of Sm, and only the DFT relaxation tells the two apart. There Sm is trivalent, with its 4f electrons held in the core, so their levels are left out of the gap.", "check_against_measurements": "This method missed its check: for six elements, differences between mean shifts were 0.32 V off, where 0.25 was allowed and predicting no change gives 0.44. That supports a large change's direction, and not its size. The other quantities are unchecked. No measured shift was compared for Sm.", "limits": "There is no silicon channel, gate metal or fixed charge, and the layer was put at the interface by hand. The potentials have no explicit long-range electrostatics. PET-MAD's energies favour large dipoles more than r²SCAN's do, so it probably exaggerates differences between layers. The slab's free faces can set its gap. The melt's height is fixed by an assumed volume for each oxide, which the added thickness mostly repeats.", "note": "This is one small glass. Its step scatters from glass to glass by 0.6 to 1.2 V, depending on the layer, so only the mean of many is a prediction. A state's shares are as our DFT code divides it among the atoms, and another division would give other shares.", "caution": "Some of these results are doubtful; see the notes after them.", "zero_of_the_shifts": "The blank only adds HfO₂ to HfO₂, which should shift nothing, yet its vacuum step lies 0.26 ± 0.05 V from that of the stack with no layer, for an unknown cause. So the zero of these shifts is unsure by about that much, and those from the blank were mostly more negative than the measured ones.", "threshold_shift_of_all_cells_V": {"mean": -0.612, "standard_error": 0.08, "cells": 127, "mean_from_the_stack_with_no_layer": -0.344}, "r2SCAN": {"vacuum_step_hafnia_less_silica_eV": -0.507, "slab_gap_eV": 3.981, "highest_filled_state_shares": {"O": 0.95, "Si": 0.0, "Hf": 0.05, "Sm": 0.0}, "lowest_empty_state_shares": {"O": 0.53, "Si": 0.02, "Hf": 0.36, "Sm": 0.09}, "threshold_shift_V": -0.832, "largest_force_left_eV_per_angstrom": 0.103, "dopants": {"Sm": {"effective_coordination_number": 5.25, "oxygen_bond_angstrom": 2.315, "share_of_its_oxygens_on_Si": 0.49, "share_of_its_oxygens_on_Hf": 0.71}}, "Si_O_Si_bridges": 37, "oxygens_on_one_Si": 22, "O_O_bonds": 0}, "structure_from_the_learned_potentials": {"cell_angstrom": [10.5, 10.5, 30.0], "elements": "O Si O O O O Si O O O Si O O O Si O O Si O Si O Si O O O Si O Si Si O Si Si O O O O Si O O O O O Si O O O O O Si Si Si Si O O O O O O O O Si O O Si Si Si O O Si O Si O Hf O O O Hf Hf Hf O O O Hf Hf O O O Hf Hf O O Hf O O O O Hf O O Hf Hf Hf O O O O O O Hf O Hf O O O O O Hf O Hf Hf O Hf O Hf O O O O O O Hf O Hf O O O O O Hf Hf O O O O O Sm Sm O O O O O Sm O Sm Sm Sm Sm O O O Sm O O", "tags": "10101111011001011011101010001011110111000010000100101010010000010110110022222221112212211212111112211222112221112121212121212121221122121211121111111111111111111111", "positions_angstrom": [[2.044, 0.76, 13.454], [9.276, 6.598, 9.023], [0.251, 2.4, 13.761], [2.996, 5.014, 5.306], [2.23, 10.082, 11.096], [8.926, 7.558, 13.156], [6.074, 3.687, 15.639], [9.447, 2.08, 10.361], [1.563, 6.036, 7.037], [8.862, 6.535, 10.574], [6.668, 1.361, 17.442], [9.256, 2.443, 7.59], [2.486, 1.594, 9.03], [4.941, 4.091, 16.719], [8.118, 1.306, 7.479], [8.265, 10.18, 10.813], [3.715, 9.132, 13.07], [5.619, 5.34, 8.577], [4.454, 1.036, 10.804], [3.122, 0.479, 10.074], [6.494, 2.136, 15.992], [3.418, 9.474, 7.56], [4.081, 5.648, 12.614], [8.483, 7.932, 8.504], [9.056, 2.637, 21.005], [4.455, 5.193, 6.009], [5.246, 6.572, 5.646], [1.819, 4.564, 6.373], [5.457, 1.845, 11.769], [4.248, 5.209, 7.667], [8.581, 4.259, 20.749], [0.233, 3.097, 10.446], [1.408, 7.902, 12.362], [7.021, 8.281, 14.742], [0.328, 7.123, 8.969], [9.138, 7.122, 15.847], [1.601, 2.254, 12.907], [3.535, 7.593, 10.913], [0.644, 3.569, 8.878], [4.739, 2.2, 7.723], [10.146, 8.079, 6.595], [4.772, 8.794, 6.984], [8.628, 8.192, 14.665], [6.522, 4.073, 8.058], [7.016, 1.912, 6.445], [3.622, 9.763, 9.163], [6.17, 6.789, 8.105], [5.299, 1.258, 13.268], [5.922, 2.996, 6.967], [5.887, 7.631, 6.731], [8.071, 1.204, 10.372], [8.675, 8.676, 7.079], [5.278, 1.593, 18.271], [8.685, 10.321, 7.128], [1.418, 2.282, 11.289], [0.257, 4.085, 6.27], [2.465, 3.141, 6.894], [10.465, 4.379, 11.353], [2.119, 8.528, 7.413], [7.323, 1.287, 8.894], [10.026, 3.853, 7.724], [3.101, 0.407, 6.827], [5.366, 3.873, 5.707], [4.683, 6.537, 11.322], [0.922, 7.451, 7.476], [4.232, 4.056, 13.011], [7.012, 1.905, 11.388], [9.201, 5.213, 8.124], [2.68, 8.693, 11.85], [5.23, 5.56, 10.136], [3.167, 1.871, 7.575], [7.318, 8.254, 6.241], [9.639, 2.426, 23.164], [8.284, 9.429, 24.625], [3.033, 5.925, 24.635], [8.284, 5.925, 24.626], [9.652, 5.924, 23.158], [6.982, 4.173, 24.264], [9.652, 9.426, 23.156], [1.454, 8.83, 20.109], [1.693, 10.216, 17.464], [8.199, 7.835, 18.913], [1.737, 7.675, 24.265], [6.989, 7.676, 24.256], [4.398, 9.508, 15.569], [8.225, 0.689, 22.675], [5.834, 2.427, 24.693], [9.74, 2.616, 17.99], [3.007, 7.526, 20.561], [2.976, 4.168, 22.684], [3.068, 1.485, 15.797], [1.729, 0.677, 24.272], [9.345, 4.34, 19.166], [9.811, 1.888, 16.182], [4.868, 2.319, 21.027], [4.419, 6.051, 21.048], [0.651, 6.478, 16.068], [0.582, 2.426, 24.694], [5.504, 4.173, 22.88], [1.324, 0.112, 19.329], [1.01, 5.02, 18.777], [4.4, 5.926, 23.162], [0.256, 4.173, 22.882], [5.844, 5.931, 24.684], [3.307, 7.351, 18.532], [9.322, 5.698, 21.107], [2.988, 7.678, 22.68], [5.503, 0.68, 22.88], [4.387, 2.427, 23.171], [4.625, 9.52, 18.417], [8.442, 0.691, 20.487], [2.129, 5.315, 17.12], [5.845, 9.424, 24.686], [2.947, 1.163, 19.502], [5.514, 7.677, 22.868], [7.45, 4.536, 15.737], [6.982, 0.678, 24.263], [7.81, 2.001, 18.439], [4.399, 9.427, 23.164], [3.854, 0.449, 14.302], [3.025, 2.428, 24.653], [4.741, 0.444, 20.049], [8.226, 4.166, 22.676], [5.113, 4.226, 20.547], [0.592, 5.929, 24.689], [9.501, 9.628, 21.012], [3.033, 9.428, 24.636], [1.189, 2.963, 18.519], [0.256, 0.68, 22.881], [2.974, 0.689, 22.685], [3.176, 8.772, 16.979], [3.935, 6.988, 15.929], [1.731, 4.173, 24.271], [8.276, 2.427, 24.644], [3.883, 4.373, 19.008], [0.266, 7.676, 22.872], [2.808, 3.327, 13.318], [8.239, 7.678, 22.671], [4.269, 5.859, 17.51], [6.554, 8.826, 18.336], [6.752, 10.249, 19.945], [0.592, 9.423, 24.687], [4.16, 9.285, 21.02], [6.068, 6.836, 17.746], [1.538, 8.212, 15.862], [0.539, 0.334, 15.268], [3.325, 2.537, 17.65], [5.31, 3.961, 14.224], [1.516, 6.134, 20.339], [0.314, 5.494, 14.344], [9.461, 9.561, 14.808], [4.917, 3.372, 11.736], [8.272, 5.966, 17.597], [10.485, 6.661, 18.128], [5.052, 7.762, 14.237], [9.981, 7.616, 20.203], [0.059, 6.3, 12.272], [9.518, 3.761, 14.883], [7.068, 10.311, 17.165], [5.889, 7.359, 12.025], [9.988, 0.852, 19.105], [7.794, 8.229, 11.41], [10.033, 4.491, 16.827], [7.037, 4.446, 20.202]]}, "structure_after_r2SCAN": {"cell_angstrom": [10.5, 10.5, 30.0], "elements": "O Si O O O O Si O O O Si O O O Si O O Si O Si O Si O O O Si O Si Si O Si Si O O O O Si O O O O O Si O O O O O Si Si Si Si O O O O O O O O Si O O Si Si Si O O Si O Si O Hf O O O Hf Hf Hf O O O Hf Hf O O O Hf Hf O O Hf O O O O Hf O O Hf Hf Hf O O O O O O Hf O Hf O O O O O Hf O Hf Hf O Hf O Hf O O O O O O Hf O Hf O O O O O Hf Hf O O O O O Sm Sm O O O O O Sm O Sm Sm Sm Sm O O O Sm O O", "tags": "10101111011001011011101010001011110111000010000100101010010000010110110022222221112212211212111112211222112221112121212121212121221122121211121111111111111111111111", "positions_angstrom": [[1.926, 0.782, 13.415], [9.276, 6.598, 9.023], [0.064, 2.409, 13.748], [2.996, 5.014, 5.306], [2.12, 10.105, 11.028], [8.68, 7.574, 13.161], [5.654, 3.842, 15.654], [9.319, 2.226, 10.377], [1.563, 6.036, 7.037], [8.804, 6.531, 10.552], [6.178, 1.543, 17.467], [9.256, 2.443, 7.59], [2.486, 1.594, 9.03], [4.513, 4.311, 16.696], [8.118, 1.306, 7.479], [8.204, 10.296, 10.898], [3.68, 9.246, 13.003], [5.619, 5.34, 8.577], [4.4, 0.999, 10.834], [3.086, 0.473, 10.065], [5.963, 2.268, 16.0], [3.418, 9.474, 7.56], [3.765, 5.663, 12.476], [8.483, 7.932, 8.504], [8.531, 2.817, 21.092], [4.455, 5.193, 6.009], [5.246, 6.572, 5.646], [1.819, 4.564, 6.373], [5.327, 1.896, 11.794], [4.248, 5.209, 7.667], [8.088, 4.422, 20.79], [0.174, 3.144, 10.443], [1.372, 8.028, 12.484], [6.732, 8.235, 14.813], [0.328, 7.123, 8.969], [8.884, 7.157, 15.821], [1.415, 2.253, 12.902], [3.393, 7.649, 10.862], [0.644, 3.569, 8.878], [4.739, 2.2, 7.723], [10.146, 8.079, 6.595], [4.772, 8.794, 6.984], [8.337, 8.213, 14.661], [6.522, 4.073, 8.058], [7.016, 1.912, 6.445], [3.622, 9.763, 9.163], [6.17, 6.789, 8.105], [5.175, 1.362, 13.309], [5.922, 2.996, 6.967], [5.887, 7.631, 6.731], [7.985, 1.296, 10.406], [8.675, 8.676, 7.079], [4.82, 1.758, 18.344], [8.685, 10.321, 7.128], [1.286, 2.254, 11.278], [0.257, 4.085, 6.27], [2.465, 3.141, 6.894], [10.483, 4.446, 11.328], [2.119, 8.528, 7.413], [7.323, 1.287, 8.894], [10.026, 3.853, 7.724], [3.101, 0.407, 6.827], [5.366, 3.873, 5.707], [4.509, 6.554, 11.278], [0.922, 7.451, 7.476], [3.962, 4.105, 12.946], [6.866, 2.016, 11.352], [9.201, 5.213, 8.124], [2.609, 8.774, 11.842], [5.147, 5.595, 10.11], [3.167, 1.871, 7.575], [7.318, 8.254, 6.241], [9.073, 2.608, 23.259], [7.718, 9.612, 24.719], [2.467, 6.107, 24.729], [7.718, 6.107, 24.721], [9.086, 6.106, 23.252], [6.416, 4.355, 24.358], [9.086, 9.609, 23.25], [1.007, 9.064, 20.128], [1.34, 10.455, 17.512], [7.765, 8.052, 18.87], [1.171, 7.857, 24.359], [6.423, 7.858, 24.35], [4.043, 9.521, 15.608], [7.659, 0.872, 22.769], [5.268, 2.61, 24.787], [9.278, 2.744, 17.993], [2.538, 7.735, 20.639], [2.41, 4.35, 22.778], [2.835, 1.549, 15.75], [1.163, 0.86, 24.366], [8.893, 4.475, 19.233], [9.498, 1.974, 16.209], [4.376, 2.502, 21.119], [3.899, 6.23, 21.14], [0.374, 6.582, 16.169], [0.016, 2.608, 24.788], [4.938, 4.355, 22.974], [0.859, 0.344, 19.354], [0.531, 5.123, 18.925], [3.834, 6.108, 23.256], [-0.31, 4.355, 22.976], [5.278, 6.113, 24.779], [2.836, 7.519, 18.606], [8.814, 5.842, 21.19], [2.422, 7.86, 22.775], [4.937, 0.862, 22.974], [3.821, 2.609, 23.266], [4.159, 9.697, 18.487], [7.961, 0.862, 20.588], [1.71, 5.329, 17.288], [5.279, 9.606, 24.78], [2.498, 1.337, 19.594], [4.948, 7.859, 22.962], [7.052, 4.639, 15.76], [6.416, 0.86, 24.358], [7.336, 2.24, 18.382], [3.833, 9.609, 23.258], [3.707, 0.516, 14.326], [2.459, 2.611, 24.747], [4.276, 0.636, 20.139], [7.66, 4.349, 22.77], [4.647, 4.408, 20.67], [0.026, 6.111, 24.783], [8.981, 9.814, 21.133], [2.467, 9.611, 24.73], [0.695, 3.045, 18.663], [-0.31, 0.862, 22.975], [2.408, 0.871, 22.78], [2.78, 8.934, 17.058], [3.338, 7.058, 16.004], [1.165, 4.355, 24.365], [7.71, 2.61, 24.738], [3.509, 4.528, 19.081], [-0.3, 7.858, 22.966], [2.559, 3.389, 13.3], [7.673, 7.86, 22.765], [3.809, 6.009, 17.611], [6.106, 9.025, 18.372], [6.292, 10.44, 19.987], [0.026, 9.605, 24.782], [3.68, 9.468, 21.1], [5.565, 7.063, 17.747], [1.081, 8.416, 15.974], [0.268, 0.347, 15.269], [2.83, 2.707, 17.643], [4.99, 4.148, 14.196], [1.052, 6.316, 20.421], [0.151, 5.56, 14.452], [9.082, 9.622, 14.772], [4.697, 3.39, 11.717], [7.826, 6.086, 17.59], [10.087, 6.752, 18.168], [4.726, 7.677, 14.314], [9.518, 7.797, 20.272], [-0.009, 6.38, 12.347], [9.205, 3.829, 14.846], [6.581, 10.497, 17.182], [5.692, 7.32, 12.056], [9.474, 0.999, 19.179], [7.604, 8.263, 11.327], [9.629, 4.563, 16.877], [6.551, 4.628, 20.248]]}, "notes_on_the_results": {"known_limit": "Where our DFT code holds a lanthanide's 4f shell in the core, it uses pslibrary's PAW files with an added f projector. That projector was set by agreement with VASP, so a repeat in VASP isn't wholly independent. "}, "run_times": ["melt and quench of 2 cells with the learned potential PET-MAD, 64 runs (164 atoms): 2,172 to 5,386 s each on 4 vCPUs (AMD EPYC, Intel Xeon).", "r²SCAN relaxation in our DFT code, 128 runs (164 atoms): 154 to 1,190 s each on 16 vCPUs (AMD EPYC, Intel Xeon).", "HSE06 single point in our DFT code, 4 runs (164 atoms): 457 to 624 s each on 16 vCPUs (AMD EPYC)."]}